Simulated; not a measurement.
{"formula": "Hf3ZrRh2", "space_group": "P4mm", "property": "plasma frequency and Fermi velocity", "method": {"name": "r²SCAN", "program": "The DFT code and BoltzTraP2 26.3.1", "known_error": "In our tests on 28 metals, its plasma frequencies missed the measured ones by 13% in the median and were mostly too high, most of all in the magnets Fe and FeSn, at 1.7 and 2.6 times the measured."}, "notes": ["BoltzTraP2 interpolated the bands from 180 irreducible k-points. The sums over the Fermi surface are at 300 K, without spin–orbit coupling. The plasma frequency is Drude's, unscreened. All electrons are taken to have one mean free path λ, which isn't calculated. Correlations that make electrons heavier are left out."], "structure": {"cell": {"a": 3.26, "c": 10.583}, "sites": [["Hf", "1a", 0, 0, 0], ["Hf", "1a", 0, 0, 0.3084], ["Hf", "1b", 0.5, 0.5, 0.4967], ["Zr", "1b", 0.5, 0.5, 0.8088], ["Rh", "1a", 0, 0, 0.6494], ["Rh", "1b", 0.5, 0.5, 0.1528]], "relaxed_in": "r²SCAN", "starting_structure": "a calculated one from the Open Quantum Materials Database"}, "values": {"plasma_frequency_eV": 4.01, "rms_fermi_velocity_1e5_m_per_s": 4.1, "resistivity_times_mean_free_path_1e-16_ohm_m2": 13.5, "lowest_plasma_frequency_eV": 3.5, "highest_plasma_frequency_eV": 4.24, "resistivity_times_mean_free_path_along_best_axis_1e-16_ohm_m2": 12.1, "resistivity_times_mean_free_path_along_worst_axis_1e-16_ohm_m2": 17.6}, "ground_state": {"method": "r²SCAN", "program": "dft", "energy_above_hull_meV_per_atom": 10, "magnetic_order": "none"}, "notes_on_the_results": {"notes": ["The plasma frequency is 4.24 eV in the ab plane and 3.50 along c, with a root mean square of 4.01. On their own k-mesh, these sums have 0.68 states per eV and atom at the Fermi level.", "The resistivity times λ is 12.1 × 10⁻¹⁶ Ω m² in the ab plane and 17.6 along c, with a harmonic mean of 13.5."]}, "run_times": {"this_property": ["r²SCAN single point with band energies, 2 runs (6 atoms, 392 k-points): 16 s (bands at 72 k-points) and 28 s (bands at 180 k-points) on 4 vCPUs (AMD EPYC).", "r²SCAN single point with band energies (6 atoms, 392 k-points, bands at 320 k-points): 18 s on 16 vCPUs (AMD EPYC).", "BoltzTraP2, band interpolation and Boltzmann transport, 2 runs (6 atoms): 4 s (6 bands, 180 irreducible k-points) and 5 s (7 bands, 72 irreducible k-points) on 4 vCPUs (Intel Xeon).", "Together these used 8.3 vCPU-minutes."]}}